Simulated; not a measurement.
{"material": "amorphous Ga₄₇In₃₁Zn₂₂ oxide", "family": "amorphous oxide semiconductors", "design": {"base": "Ga", "second": "Zn", "second_percent": 22, "third": "In", "third_percent": 31, "fourth": null, "fourth_percent": 0}, "nominal_atomic_percent": {"Ga": 19.67, "In": 12.97, "O": 58.16, "Zn": 9.21}, "method": "One cell of this glass, which learned potentials quenched from the melt and DFT then relaxed. One cell's values scatter about the glass's. Springs kept the hot anions from pairing. So fast a quench leaves more disorder than a real glass has, and the composition may really crystallise or unmix. VASP then calculated the cells in r²SCAN+rVV10 at one k-point, without spin. A cell counts as relaxed if no force is over 0.15 eV/Å. A learned potential proposes how the ions follow a strain or a field, and directions in which it slides are pinned. That can leave one cell's modulus a fifth too high. The moduli are Voigt's averages, an upper bound. Neighbours are counted within 1.32 times the cation's usual distance to its three nearest anions, and their means are over the cations. The mean bond length averages each kind of bond's median. The formation energy is from the elements' crystals and molecules, whose runs had their own cutoff and k-meshes, with no correction. The electrons' responses are plain r²SCAN's. ε∞ is from our DFT code, by perturbation theory on a 3×3×3 mesh, with the cells as VASP had relaxed them. The ions' part of κ is VASP's, with Born charges from a finite field at one k-point. The spectrum is VASP's, of independent electrons on a 3×3×3 mesh, with the empty bands raised by HSE06's shift. Tauc's line is fitted where α is 30,000 to 200,000 per cm, and no gap is given where it ends well below the cells' lowest transitions. The index is at 633 nm, from our DFT code's ε∞, with that spectrum's dispersion.", "check_against_measurements": {"summary": "Against measurements on dense films and bulk glasses of oxides and oxynitrides, this method's mean error, and its root-mean-square error in a change, were: density 1% low and 5% (45 cases); Young's modulus 18% low and 21% (29 cases); index 1% high and 3% (34 cases); dielectric constant κ 3% low and 37% (76 cases); Tauc gap 13% low and 23% (31 cases, and 1 with no value). Over amorphous materials of all sorts, they were 1% high and 2% for 50 bond lengths, and 1% high and 13% for 53 coordination numbers. No formation energy or thermal conductivity was compared. Those cases had ε∞ from VASP's finite field at one k-point, so the index and κ with our DFT code's ε∞ haven't been compared with measurements.", "properties": {"density": {"bar": "met", "least_change_taken_as_resolved": "12%"}, "Young's modulus": {"bar": "missed, with an error in a change of 21% (23% among films), against a bar of 11% and 64% for predicting no change", "least_change_taken_as_resolved": "26%"}, "refractive index": {"bar": "missed, with an error in a change of 4.1% among films, against a bar of 3.5% and 19% for predicting no change", "least_change_taken_as_resolved": "7%"}, "dielectric constant κ": {"bar": "missed, with an error in a change of 37% (45% among films), against a bar of 15% and 90% for predicting no change", "least_change_taken_as_resolved": "57%"}, "mean bond length": {"bar": "missed, with an error in a change of 2.7% among films, against a bar of 2% and 22% for predicting no change", "least_change_taken_as_resolved": "4%"}, "mean coordination number": {"bar": "missed, with an error in a change of 13% (15% among films), against a bar of 10% and 69% for predicting no change", "least_change_taken_as_resolved": "17%"}}}, "atoms_in_the_cell": {"Ga": 19, "In": 13, "O": 57, "Zn": 9}, "density_g_per_cm3": 5.707, "youngs_modulus_gpa": 94.113, "mean_coordination": 4.707, "mean_bond_length_angstrom": 1.989, "formation_energy_ev_per_atom": -1.825, "static_dielectric_constant": 12.357, "refractive_index": 2.019, "bulk_modulus_gpa": 94.531, "shear_modulus_gpa": 35.273, "electronic_dielectric_constant": 3.902, "hse06_gap_between_levels_at_gamma_ev": 2.679, "failures": [], "structure_from_the_learned_potential": {"cubic_cell_side_angstrom": 10.794, "positions_angstrom": {"Ga": [[1.675, 0.638, 9.125], [10.345, 0.825, 6.745], [1.889, 10.691, 2.938], [4.344, 3.289, 9.407], [4.84, 0.469, 8.067], [10.083, 2.962, 9.313], [10.552, 5.518, 3.94], [4.88, 3.609, 1.739], [10.201, 8.416, 2.435], [3.481, 9.837, 0.21], [10.332, 8.499, 9.175], [4.299, 6.441, 6.944], [10.696, 5.847, 0.657], [2.276, 0.938, 5.88], [3.156, 6.44, 1.361], [6.243, 1.274, 0.635], [7.349, 8.484, 4.065], [9.497, 3.801, 6.348], [7.596, 5.871, 6.12]], "In": [[7.078, 8.307, 7.752], [6.803, 3.853, 8.276], [8.654, 3.557, 1.145], [2.939, 3.468, 3.987], [6.848, 6.112, 1.559], [10.756, 0.138, 0.599], [2.31, 7.917, 4.13], [10.147, 8.801, 5.702], [5.263, 10.507, 2.985], [7.461, 9.349, 0.334], [1.894, 3.661, 7.435], [4.923, 6.775, 9.91], [0.034, 2.457, 3.682]], "O": [[5.332, 2.82, 0.067], [1.056, 9.04, 2.916], [5.682, 5.821, 5.907], [5.513, 1.694, 2.4], [5.043, 7.747, 8.092], [3.492, 7.953, 0.217], [3.791, 0.129, 6.564], [10.381, 6.833, 9.91], [3.461, 7.74, 5.854], [10.786, 7.986, 7.477], [0.776, 10.498, 5.718], [1.3, 1.424, 7.517], [8.126, 1.525, 1.133], [9.322, 5.394, 5.373], [5.043, 4.93, 8.799], [9.707, 3.986, 2.928], [3.455, 0.059, 9.367], [7.629, 1.44, 4.345], [2.12, 10.756, 1.094], [7.644, 3.882, 6.438], [3.412, 9.836, 3.754], [1.981, 1.439, 3.963], [10.159, 2.283, 5.613], [8.335, 3.741, 9.646], [5.084, 10.307, 0.919], [6.387, 10.398, 7.452], [9.168, 8.856, 3.872], [6.792, 0.214, 10.009], [3.019, 3.343, 1.863], [9.374, 1.581, 8.222], [0.608, 7.072, 5.006], [5.317, 2.254, 8.195], [4.918, 4.017, 3.724], [2.571, 3.209, 9.385], [0.563, 1.724, 10.198], [6.684, 7.474, 10.75], [8.514, 9.071, 9.112], [0.632, 9.923, 9.59], [3.416, 6.513, 3.156], [7.812, 7.762, 5.849], [8.955, 10.361, 6.541], [6.796, 4.063, 2.072], [1.084, 4.283, 4.395], [10.648, 4.066, 7.825], [1.757, 5.617, 0.63], [7.231, 9.735, 2.426], [7.609, 6.164, 8.029], [2.972, 2.748, 5.963], [9.586, 9.199, 0.885], [6.576, 6.975, 3.373], [4.766, 5.53, 0.909], [10.576, 6.615, 2.399], [2.664, 5.629, 7.339], [10.472, 0.708, 2.594], [6.077, 9.681, 4.783], [8.682, 5.681, 0.734], [10.607, 3.972, 0.13]], "Zn": [[8.076, 0.241, 8.571], [1.769, 3.584, 0.397], [4.406, 9.364, 5.71], [6.579, 2.874, 3.747], [5.064, 5.944, 4.081], [7.271, 0.25, 5.759], [8.447, 0.521, 2.835], [8.691, 5.899, 9.564], [1.249, 6.754, 6.879]]}}, "structure_relaxed_by_dft": {"cubic_cell_side_angstrom": 10.79, "positions_angstrom": {"Ga": [[1.686, 0.654, 9.126], [10.347, 0.815, 6.733], [1.884, 10.692, 2.943], [4.338, 3.292, 9.401], [4.857, 0.47, 8.076], [10.069, 2.965, 9.309], [10.556, 5.521, 3.941], [4.881, 3.612, 1.745], [10.199, 8.412, 2.423], [3.476, 9.84, 0.21], [10.329, 8.5, 9.176], [4.299, 6.421, 6.962], [10.696, 5.839, 0.649], [2.286, 0.933, 5.876], [3.151, 6.438, 1.361], [6.232, 1.274, 0.638], [7.349, 8.481, 4.062], [9.494, 3.797, 6.341], [7.596, 5.867, 6.108]], "In": [[7.086, 8.3, 7.753], [6.794, 3.858, 8.261], [8.647, 3.557, 1.144], [2.946, 3.465, 3.997], [6.842, 6.114, 1.554], [10.751, 0.14, 0.599], [2.309, 7.928, 4.14], [10.141, 8.782, 5.698], [5.261, 10.511, 3.0], [7.452, 9.358, 0.329], [1.887, 3.653, 7.426], [4.917, 6.782, 9.906], [0.04, 2.462, 3.668]], "O": [[5.335, 2.828, 0.067], [1.065, 9.028, 2.893], [5.682, 5.811, 5.911], [5.507, 1.701, 2.411], [5.047, 7.756, 8.086], [3.481, 7.953, 0.212], [3.798, 0.126, 6.572], [10.378, 6.827, 9.899], [3.454, 7.719, 5.859], [10.786, 7.99, 7.474], [0.787, 10.474, 5.693], [1.295, 1.423, 7.505], [8.121, 1.514, 1.124], [9.322, 5.4, 5.371], [5.033, 4.944, 8.794], [9.693, 3.987, 2.933], [3.464, 0.062, 9.365], [7.622, 1.44, 4.347], [2.119, 10.776, 1.092], [7.637, 3.868, 6.421], [3.412, 9.839, 3.769], [1.98, 1.45, 3.964], [10.171, 2.28, 5.599], [8.32, 3.741, 9.641], [5.081, 10.299, 0.938], [6.392, 10.382, 7.445], [9.172, 8.852, 3.867], [6.754, 0.216, 9.984], [3.01, 3.341, 1.87], [9.361, 1.584, 8.205], [0.609, 7.068, 5.004], [5.319, 2.266, 8.178], [4.916, 4.024, 3.729], [2.559, 3.165, 9.378], [0.546, 1.726, 10.193], [6.672, 7.486, 10.744], [8.509, 9.083, 9.113], [0.642, 9.925, 9.59], [3.403, 6.513, 3.163], [7.816, 7.765, 5.849], [8.956, 10.35, 6.523], [6.804, 4.066, 2.084], [1.093, 4.283, 4.398], [10.644, 4.065, 7.826], [1.767, 5.605, 0.601], [7.228, 9.732, 2.423], [7.601, 6.158, 8.025], [2.994, 2.749, 5.969], [9.576, 9.199, 0.875], [6.582, 6.961, 3.376], [4.772, 5.532, 0.913], [10.582, 6.607, 2.391], [2.658, 5.611, 7.353], [10.47, 0.705, 2.595], [6.07, 9.673, 4.785], [8.672, 5.688, 0.734], [10.596, 3.962, 0.145]], "Zn": [[8.063, 0.256, 8.562], [1.763, 3.563, 0.401], [4.416, 9.341, 5.744], [6.586, 2.892, 3.76], [5.054, 5.958, 4.089], [7.271, 0.241, 5.754], [8.45, 0.517, 2.842], [8.682, 5.895, 9.561], [1.264, 6.762, 6.883]]}}, "run_times": ["r²SCAN response to a field in our DFT code, 4 runs (98 atoms): 26 to 30 s each on one H100."]}